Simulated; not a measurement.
{"material": "amorphous Ge₁₉In₁₆As₅Se₆₀", "nominal_atomic_percent": {"As": 5.0, "Ge": 19.0, "In": 16.0, "Se": 60.0}, "how_its_cells_were_made": "A learned potential (a NEP) cooled 6 melts of about 100 atoms (starting temperature 1200 K) at 0.7 K/ps, under 0.3 GPa, and another, PET-MAD, annealed them. VASP, in r²SCAN+rVV10 without spin, then relaxed each glass's atoms and volume at 0 K. The melts were cooled under a load, which was chosen to bring six trial glasses near their measured densities. So fast a quench leaves more disorder than a real glass has, and the composition may really crystallise or unmix.", "cell": "Number 4 of 6. One cell's values scatter about the glass's.", "atoms_in_the_cell": {"As": 5, "Ge": 19, "In": 17, "Se": 61}, "structure": {"method": "A learned potential's quench, last relaxed in r²SCAN+rVV10 by our DFT code.", "cubic_cell_side_angstrom": 14.167, "positions_angstrom": {"As": [[12.41, 7.19, 8.01], [10.56, 5.98, 13.47], [1.97, 10.77, 8.09], [1.97, 9.45, 2.97], [6.44, 11.09, 6.01]], "Ge": [[8.69, 11.68, 10.46], [8.24, 13.73, 1.08], [3.57, 0.74, 1.19], [3.43, 5.87, 6.94], [1.88, 8.3, 8.07], [8.12, 5.96, 2.32], [13.94, 4.14, 12.28], [2.87, 11.19, 5.84], [0.99, 6.97, 0.76], [2.42, 1.75, 4.57], [11.39, 12.64, 1.18], [13.36, 9.05, 6.46], [11.0, 3.91, 2.48], [10.53, 10.31, 12.83], [6.04, 0.22, 4.3], [9.25, 12.92, 4.37], [3.49, 11.16, 11.53], [9.25, 5.42, 9.99], [5.3, 3.49, 5.85]], "In": [[4.03, 8.52, 0.31], [4.15, 13.62, 8.6], [0.54, 2.74, 1.54], [11.68, 0.16, 6.92], [7.55, 6.7, 6.78], [6.68, 10.08, 13.13], [11.66, 3.11, 8.88], [6.82, 3.0, 9.23], [5.86, 0.61, 12.15], [10.22, 10.19, 7.25], [7.19, 3.93, 13.47], [0.32, 10.24, 13.74], [0.48, 1.34, 8.22], [2.48, 2.27, 12.36], [12.91, 10.06, 10.26], [13.26, 2.99, 5.24], [10.46, 6.94, 4.66]], "Se": [[12.82, 11.12, 7.76], [11.46, 12.61, 3.6], [4.64, 8.89, 11.91], [6.31, 9.29, 1.3], [7.59, 11.25, 3.88], [6.84, 5.77, 9.18], [4.88, 2.47, 3.75], [8.89, 4.03, 3.52], [12.39, 0.58, 9.44], [3.33, 3.08, 0.66], [12.31, 1.98, 2.82], [6.15, 5.36, 1.25], [14.11, 0.3, 5.86], [3.67, 13.42, 6.05], [3.08, 6.5, 1.69], [5.4, 3.25, 11.55], [9.24, 2.9, 10.25], [4.65, 9.73, 5.11], [11.38, 9.37, 4.99], [5.29, 5.88, 5.37], [10.81, 8.44, 9.26], [13.66, 5.13, 0.4], [1.07, 11.28, 4.27], [8.71, 9.33, 11.58], [8.4, 5.98, 12.32], [2.25, 0.61, 9.89], [1.56, 7.08, 6.04], [12.35, 5.57, 3.52], [1.83, 4.51, 11.25], [12.13, 4.91, 10.96], [10.4, 0.31, 0.16], [10.8, 2.55, 6.33], [7.24, 2.58, 6.66], [0.96, 11.3, 11.34], [14.02, 1.88, 13.12], [13.62, 12.51, 0.61], [0.12, 7.7, 9.58], [6.92, 1.53, 0.25], [7.97, 7.62, 4.05], [1.6, 0.39, 2.49], [9.78, 7.25, 1.22], [6.41, 0.24, 9.55], [14.06, 3.86, 7.74], [4.19, 10.96, 9.06], [8.5, 0.81, 3.48], [7.57, 9.38, 7.37], [11.1, 12.1, 11.39], [5.1, 13.43, 2.18], [12.33, 8.83, 12.73], [10.46, 3.72, 0.13], [1.3, 3.9, 3.9], [9.99, 10.71, 0.92], [14.0, 8.6, 2.17], [9.97, 5.83, 6.91], [2.65, 10.71, 1.01], [3.46, 3.51, 7.38], [3.85, 7.19, 8.85], [3.42, 14.01, 13.09], [1.35, 7.89, 12.85], [7.4, 12.5, 12.49], [9.46, 12.87, 6.78]]}}, "density": {"method": "The volume that VASP's r²SCAN+rVV10 gave after the learned potential's quench.", "known_error": "It was about 4% under the measured density in 32 chalcogenide glasses and films.", "g_per_cm3": 4.98}, "thermal_conductivity": {"method": "Calculated by the harmonic theory of Allen and Feldman, in r²SCAN+rVV10 without spin, by our plane-wave PAW DFT code. That relaxed the cell's atoms again at its volume, to 0.003 eV/Å, and found its force constants by perturbation theory, at 300 eV and Γ. They were interpolated to 4×4×4 wavevectors, with the long-ranged forces of the Born charges. A mode's diffusivity sums its couplings to the others by the heat flux, and we gave that sum's delta function a Gaussian's standard deviation of 0.42 meV, which is four spacings of the lower half of the modes. The modes have Bose–Einstein statistics, and the structure is frozen at every temperature. Anharmonicity, the long free paths of sound waves, any electrons' heat and a film's interfaces are left out.", "known_error": "It usually reads low, and it failed its check on changes. For about 35 chalcogenide glasses and films at room temperature, it gave a median of about 0.75 of the measured value, and 0.6 to 1.15 for eight in ten. Most bulk selenides read about 0.7, as did Ge₂Sb₂Te₅, the best-measured film, while one laboratory's films and two Te-rich glasses mostly read high. It followed the changes among bulk Ge–Ga–Se glasses, but among like tellurides it did worse than assuming none. Other temperatures are unchecked, and many such glasses soften or crystallise below 600 K.", "at_300_k_w_per_m_k": 0.183, "along_x_y_and_z_at_300_k_w_per_m_k": [0.198, 0.156, 0.196], "by_temperature_w_per_m_k": {"100 K": 0.162, "150 K": 0.174, "200 K": 0.179, "250 K": 0.182, "300 K": 0.183, "400 K": 0.185, "500 K": 0.186, "600 K": 0.186}}, "dielectric_response": {"method": "Perturbation theory in r²SCAN+rVV10 by our DFT code, on one shifted k-point, with the ions' part from the harmonic modes at Γ. One soft mode can dominate that part in a cell.", "known_error": "These weren't checked against measurements, and defect levels in a quenched cell's gap can inflate them. In 99 chalcogenide cells the electronic constant was a median 6% above that of a method in VASP, and the static one 9%. In this cell, the program warned that the k-points may be too few for this response.", "electronic_dielectric_constant": 8.11, "static_dielectric_constant": 14.2, "mean_born_charges_e": {"As": 1.52, "Ge": 2.29, "In": 3.09, "Se": -1.7}}, "run_times": ["r²SCAN+rVV10 relaxation, perturbation theory with a field and Allen–Feldman sums in our DFT code (102 atoms): 1,119 s on 16 vCPUs (AMD EPYC)."]}